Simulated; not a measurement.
{"formula": "Li8SnO6", "space_group": "R-3", "property": "lattice thermal conductivity", "of": {"temperature_K": 600}, "method": {"name": "the phonons' Boltzmann equation with three-phonon, four-phonon and isotope scattering, and wave-like tunnelling between branches, on forces from r²SCAN", "program": "The DFT code, phono3py 4.13 and FourPhonon 1.3, with our own scripts for the force constants", "known_error": "In our tests near 300 K, some in PBEsol, crystals that were too anharmonic for this method or had imaginary modes came out at 0.3 to 4 times the measured value."}, "notes": ["An element's sites are numbered in the order in which the structure lists them.", "Wavevectors q are in the reciprocal axes of the conventional cell.", "The values leave out spin–orbit coupling.", "The remaining notes are on the crystal's structure and ground state.", "The gap in r²SCAN is typically 20 to 30% too narrow, by our tests."], "caution": "Some of these results are doubtful; see the notes after them.", "structure": {"cell": {"a": 5.44, "c": 15.24}, "sites": [["Li", "6c", 0, 0, 0.3449], ["Li", "18f", -0.0195, 0.3552, 0.1205], ["Sn", "3a", 0, 0, 0], ["O", "18f", -0.0125, 0.3039, 0.9188]], "relaxed_in": "r²SCAN", "starting_structure": "a measured one from the Crystallography Open Database"}, "values": {"conductivity_W_per_m_K": null}, "ground_state": {"method": "r²SCAN", "program": "dft", "energy_above_hull_meV_per_atom": 0, "magnetic_order": "none"}, "notes_on_the_results": {"notes": ["The conductivity isn't settled, since at 600 K the calculated widths of its phonons are on average 10.6% of their frequencies, and we trust this perturbation theory only up to 8%. Without four-phonon scattering, whose calculated rates are unsure once they are so high, the mean width would be 6.2%. The fitted force constants give no imaginary phonon.", "The solution itself came to 3.07 W/(m K), as a mean over directions. That and the figures below may be far off, and count as no values. In our tests, crystals that were too anharmonic mostly came out at 0.4 to 0.9 times their measured conductivities, but CuI at 4 times. The force constants were fitted to the forces in 92 randomly displaced supercells, with Born charges found by perturbation theory with r²SCAN.", "By direction, the solution came to 2.94 W/(m K) in the plane of a and b, and 3.33 along c.", "The heat capacity is 4.36 MJ/(m³ K). In displacements as large as classical thermal motion's, the cubic forces are 25% of the harmonic ones. The strongest bonds set that figure, which says little of a loosely held atom. Over all the modes, most of which carry little heat, the phonons' widths are on average 10.6% of their frequencies, and would be 6.2% without four-phonon scattering. Four-phonon collisions make 17% of the scattering of those that carry the heat.", "Half of the heat is carried by phonons below 86 cm⁻¹, and nine tenths below 306, in a spectrum that reaches 763. Half is carried by free paths of over 11 nm, in modes that hold 0.42% of the heat capacity. Half is carried by phonons that are faster than 4.5 km/s, and half by those that live longer than 2.2 ps. These medians follow whichever modes still carry the heat, so more scattering can raise them.", "By frequency, in steps of 50 cm⁻¹ from zero, the shares of the heat are 9, 55, 20, 3, 1, 2, 2, 2 and 2%, with 5% above 450. By branch, counted from the lowest at each wavevector, the first 6 carry 24, 35, 27, 0, 0 and 0%, and the other 39 together 13%.", "These are the 8 modes with the largest shares of the heat on this mesh of 441 wavevectors, each with its number of equivalent wavevectors, its frequency, speed and lifetime, and their joint share: branch 2 at q = (1/7, 0, 0), ×6, 53 cm⁻¹, 5.1 km/s, 6.3 ps, 7.6%; branch 3 at q = (1/7, 0, 0), ×6, 73 cm⁻¹, 6.7 km/s, 3.4 ps, 7.1%; branch 3 at q = (0, 1/7, 1/3), ×6, 92 cm⁻¹, 6.9 km/s, 2.4 ps, 4.2%; branch 3 at q = (0, 0, 1/3), ×2, 54 cm⁻¹, 7.3 km/s, 6.3 ps, 3.7%; branch 3 at q = (1/7, 0, 1/3), ×6, 93 cm⁻¹, 6.9 km/s, 2.0 ps, 3.5%; branch 2 at q = (1/7, 0, 1/3), ×6, 55 cm⁻¹, 4.5 km/s, 4.4 ps, 3.3%; branch 1 at q = (1/7, 0, 0), ×6, 37 cm⁻¹, 3.5 km/s, 5.6 ps, 3.2%; branch 2 at q = (0, 1/7, 1/3), ×6, 55 cm⁻¹, 4.4 km/s, 4.3 ps, 3.0%. The modes nearest Γ also stand for the longer waves that the mesh misses, so their shares, and those of the lowest frequencies, depend on the mesh. The four-phonon rates are sampled at random, so the lifetime and share of a mode that is scattered mostly that way can be far off.", "It would be 15% higher without four-phonon scattering, the same with one isotope of each element, and the same by relaxation times. Tunnelling between modes gives 39% of it, or 1.2 W/(m K), which is left out of the shares of the heat above. Our own correction for the longest sound waves, which phono3py's mesh samples poorly, gives 11% of the conductivity. In grains of 100 nm, whose walls scatter every phonon, it is 2.80 W/(m K), or 91% as much. Of the heat in those grains, tunnelling aside, half is carried below 92 cm⁻¹ and nine tenths below 342, and the lowest three branches carry 84%. With the bulk crystal's tunnelling, the conductivity within such a grain is 2.71 W/(m K) along a, 2.71 along b and 2.99 along c. Tunnelling isn't calculated again for the mean values without four-phonon scattering, with one isotope of each element and in grains, but is held at 1.2 W/(m K).", "By the fitted force constants, the lowest optical mode at Γ is 201 cm⁻¹, with 54% of its kinetic energy on O and 46% on Li (36% on Li1); and the lowest mode of the waves that double the cell, at q = (1/2, 0, 1/2), is 104 cm⁻¹, with 53% of its kinetic energy on Sn, 28% on O and 19% on Li.", "At 600 K its phonons are strongly damped. Heat then also shifts their frequencies, which is left out, and can change the value by a third or more.", "A separate calculation of its harmonic spectrum, by frozen waves, found no imaginary mode at its own wavevectors."]}, "run_times": {"this_property": ["Drawing of randomly displaced supercells: 2 s on 4 vCPUs (Intel Xeon).", "r²SCAN single point, 42 runs: from 6 s (75 atoms, 6 k-points) to 12 s (60 atoms, 12 k-points) on 16 vCPUs (AMD EPYC), summing to 6.2 min.", "r²SCAN single point, 54 runs: from 9 s (45 atoms, 6 k-points) to 21 s (60 atoms, 2×2×2 k-mesh) on 4 vCPUs (AMD EPYC), summing to 14 min.", "r²SCAN DFPT permittivity and Born charges with their ground state (15 atoms, 81 k-points, further k-points of its own for the field's response): 9 s on 16 vCPUs (AMD EPYC).", "phono3py and FourPhonon, phonon Boltzmann transport with three-phonon scattering and randomly sampled four-phonon processes, after a fit of force constants to given forces (15 atoms, 441 three-phonon q-points): 4.8 min on 16 vCPUs (Intel Xeon).", "Together these used 3.9 vCPU-hours."]}}